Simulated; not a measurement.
{"formula": "YPt2Al", "space_group": "Pnma", "property": "orbital make-up of the electronic states", "method": {"name": "r²SCAN, with Löwdin's projections of the states", "program": "our DFT code", "known_error": "In our tests on 61 crystals, our DFT code and VASP agreed within 0.05 eV on a centre and 1 point on a share nine times in ten, but another choice of orbitals often changes a share by 10 to 60% of itself, and typically moves a centre by 0.1 eV, or by 0.3 for an early metal's d and 0.7 for a metal's p."}, "notes": ["Our DFT code projects the states on free atoms' orbitals, made orthogonal by Löwdin's method, and our own script averages over energy, so counts and shares are approximate.", "A shell's centre is the mean energy of the middle 80% of its filled states, over all its element's atoms, and its marks are the means around their 10% and 90% points. Its count includes its share of the bonds, so a formally empty shell has one too.", "Energies are from the Fermi level, and states are counted down to −12 eV, or −17 for Y 4d and Al 3p. A shell may have gaps between its marks, so its centre is a mean and needn't be a level. Weight in a distant band can pull a mark far out, and the centre too.", "Densities of states are of both spins, and are converged to about 5%, except beside narrow peaks and in dips. Those at the Fermi level are averaged over about 0.1 eV, so beside a steep edge they take in its tail.", "The rest of the states lies in shells that aren't named, such as most elements' outer s, or in no orbital, as between the atoms. Most metals' empty p shells aren't projected on, so their neighbours' counts and shares take in part of that weight.", "The d shell of Y is wide enough to take in part of the neighbours' states, so its weight in the filled states and at the Fermi level can be too high.", "These states are calculated without spin–orbit coupling, which would split Pt 5d."], "caution": "The crystal's structure or ground state is in some doubt; see the notes after the results.", "structure": {"cell": {"a": 7.252, "b": 7.034, "c": 5.704}, "sites": [["Y", "4c", 0.0256, 0.25, 0.1486], ["Pt", "8d", 0.1843, 0.0513, 0.5865], ["Al", "4c", 0.3847, 0.25, 0.8553]], "relaxed_in": "r²SCAN", "starting_structure": "a calculated one from the Alexandria database"}, "values": {"filled_shells": {"Y 4d": {"electrons_per_atom": 2.0, "centre_eV": -2.9, "lower_mark_eV": -6.1, "upper_mark_eV": -0.4}, "Pt 5d": {"electrons_per_atom": 9.0, "centre_eV": -3.49, "lower_mark_eV": -5.2, "upper_mark_eV": -1.8}, "Al 3p": {"electrons_per_atom": 2.3, "centre_eV": -3.59, "lower_mark_eV": -6.4, "upper_mark_eV": -0.5}}, "states_at_the_fermi_level_per_eV_per_atom": 0.5, "mean_states_per_eV_per_atom_in_ranges_from_the_fermi_level": {"−1.5 to 0 eV": 0.44, "−0.3 to 0 eV": 0.5, "0 to 0.3 eV": 0.45, "0 to 1.5 eV": 0.38}, "shares_at_the_fermi_level_percent": {"Y 4d": 31, "Al 3p": 27, "Pt 5d": 21, "the rest": 22}, "states_at_the_fermi_level_per_eV_per_atom_of_its_element": {"Y 4d": 0.62, "Pt 5d": 0.21, "Al 3p": 0.53}}, "ground_state": {"method": "r²SCAN", "program": "our DFT code", "energy_above_hull_meV_per_atom": 40, "magnetic_order": "none"}, "notes_on_the_results": {"notes": ["Within 1.5 eV of the Fermi level the density of states, per eV and atom and averaged over about 0.1 eV, is highest (0.64) at the lower end of that range. Within 1.5 eV of the Fermi level it is lowest (0.30) at +1.35 eV.", "The remaining notes are on the crystal's structure and ground state.", "Another structure of this formula, one built by analogy with a form of YPd₂Al, in space group P6_3/mmc, lies 21 meV per atom below the crystal."]}, "run_times": {"this_property": ["Our DFT code, r²SCAN single point with density of states (16 atoms, 150 k-points, 1,080-point k-mesh for the density of states): 53 s on 16 vCPUs (Intel Xeon)."]}}